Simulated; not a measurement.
{"formula": "Sc8SnS4", "space_group": "I4/m", "property": "Mössbauer parameters", "of": {"nucleus": "119Sn"}, "method": {"name": "r²SCAN", "program": "dft", "known_error": "In our tests its isomer shifts missed 27 measured ones by 0.12 mm/s on average, and its splittings were typically a quarter off, and too large for tin(II)."}, "notes": ["The parameters are for atoms at rest. Velocities are for the γ ray of 23.87 keV. The splitting has the sign of eQVzz, for the excited level's tabulated quadrupole moment Q of −132 mb (Stone, IAEA, INDC(NDS)-0833, 2021).", "The isomer shift is against CaSnO₃ or SnO₂, from the density at the nucleus by a straight line that is fitted to the measured shifts of 27 sites. How well it ranks similar crystals hasn't been tested.", "Spin–orbit coupling is left out, which can move the gradients at and beside Sn. In our tests it moved some heavy elements' by next to nothing, and Bi's in Bi₂Se₃ by over half."], "values": {"sites": {"Sn": {"isomer_shift_mm_per_s": 1.92, "quadrupole_splitting_mm_per_s": -0.53, "Vzz_1e21_V_per_m2": 6.39, "asymmetry": 0, "Vzz_axis": "along c"}}}, "structure": {"cell": {"a": 12.139, "c": 3.637}, "sites": [["Sc", "8h", 0.0471, 0.3476, 0], ["Sc", "8h", 0.3334, 0.3712, 0], ["Sn", "2a", 0, 0, 0], ["S", "8h", 0.1553, 0.6893, 0]], "relaxed_in": "r²SCAN", "starting_structure": "a calculated one from the Alexandria database"}, "ground_state": {"method": "r²SCAN", "program": "dft", "energy_above_hull_meV_per_atom": 105, "magnetic_order": "none"}, "notes_on_the_results": {"notes": ["By Löwdin's projections, Sn's valence shell holds 1.50 s and 3.36 p electrons, of which the p orbital along the axis of Vzz holds 1.00 electrons, and the two across it 1.18 each on average. These counts move charge from anions to cations, so they compare only between sites with like neighbours, and to about 0.03 electron. In our tests an imbalance of under 0.2 electron followed the gradient poorly. In a few test crystals an s electron was worth about +3.6 mm/s of shift, and a p electron −0.4."]}, "run_times": {"this_property": ["r²SCAN single point with electric field gradients, 2 runs (13 atoms): 7 s (768 k-points) and 10 s (324 k-points) on 16 vCPUs.", "r²SCAN single point (13 atoms, 324 k-points): 7 s on 16 vCPUs (AMD EPYC).", "Together these used 6.4 vCPU-minutes."]}}